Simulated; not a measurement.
{"formula": "AuIn", "space_group": "P6_3/mmc", "property": "Mössbauer parameters", "of": {"nucleus": "197Au"}, "method": {"name": "r²SCAN", "program": "dft", "known_error": "Those of linear gold(I) were 11 to 38% too small, and those of square-planar gold(III) up to 1.9 mm/s off, most of all where the measured one is near zero."}, "notes": ["Spin–orbit coupling is left out, which can move the gradients at and beside Au and In. In our tests it moved some heavy elements' by next to nothing, and Bi's in Bi₂Se₃ by over half.", "The line was fitted to shifts from −1.47 to +2.45 mm/s, so one outside that range may be further off."], "structure": {"cell": {"a": 4.28, "c": 5.634}, "sites": [["Au", "2a", 0, 0, 0], ["In", "2c", "1/3", "2/3", 0.25]], "relaxed_in": "r²SCAN", "starting_structure": "a calculated one, made by putting other elements into a structure from the Materials Project or the Crystallography Open Database and relaxing it with the learned potential PET-OMat"}, "values": {"sites": {"Au": {"isomer_shift_mm_per_s": null, "quadrupole_splitting_mm_per_s": -2.2, "Vzz_1e21_V_per_m2": -20.7, "asymmetry": 0, "Vzz_axis": "along c (towards a neighbouring Au)"}}}, "ground_state": {"method": "r²SCAN", "program": "dft", "energy_above_hull_meV_per_atom": 0, "magnetic_order": "none"}, "notes_on_the_results": {"notes": ["The parameters are for atoms at rest. Velocities are for the γ ray of 77.3 keV. The splitting has the sign of eQVzz, for the ground level's tabulated quadrupole moment Q of +547 mb (Stone, IAEA, INDC(NDS)-0833, 2021).", "At Au the isomer shift comes out as +2.94 mm/s.", "By Löwdin's projections in the DFT code, Au's d orbitals hold 9.64 electrons, and dxy + dx²−y² − (dxz + dyz)/2 − dz² is +0.01, with z along the axis of Vzz. These counts move charge from anions to cations, so they compare only between sites with like neighbours, and to about 0.03 electron. A positive imbalance makes Vzz more positive, but uneven p orbitals, which aren't counted, often outweigh it.", "The isomer shift is against a source in Pt, from the density at the nucleus by a straight line that is fitted to the measured shifts of 12 sites. It misses those by nearly a fifth of their range, so the shift isn't given as a value."]}, "run_times": {"this_property": ["r²SCAN single point with electric field gradients (4 atoms, 13,520 k-points): 58 s on 4 vCPUs (Intel Xeon).", "r²SCAN single point with electric field gradients on a coarser k-mesh as a check (4 atoms, 5,415 k-points): 38 s on 4 vCPUs (Intel Xeon).", "r²SCAN single point (4 atoms, 3,072 k-points): 44 s on 4 vCPUs (Intel Xeon).", "Together these used 9.3 vCPU-minutes."]}}